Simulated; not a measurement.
{"material": "amorphous Al₆₇Si₂₁Y₁₂ oxide", "family": "amorphous high-κ oxides", "design": {"base": "Al", "second": "Y", "second_percent": 12, "third": "Si", "third_percent": 21, "fourth": null, "fourth_percent": 0, "nitrogen": 0}, "nominal_atomic_percent": {"Al": 25.72, "O": 61.61, "Si": 8.06, "Y": 4.61}, "method": "One cell of this glass, which learned potentials quenched from the melt and DFT then relaxed. One cell's values scatter about the glass's. Springs kept the hot anions from pairing. So fast a quench leaves more disorder than a real glass has, and the composition may really crystallise or unmix. VASP then calculated the cells in r²SCAN+rVV10 at one k-point, without spin. A cell counts as relaxed if no force is over 0.15 eV/Å. A learned potential proposes how the ions follow a strain or a field, and directions in which it slides are pinned. That can leave one cell's modulus a fifth too high. The moduli are Voigt's averages, an upper bound. Neighbours are counted within 1.32 times the cation's usual distance to its three nearest anions, and their means are over the cations. The mean bond length averages each kind of bond's median. The formation energy is from the elements' crystals and molecules, whose runs had their own cutoff and k-meshes, with no correction. The electrons' responses are plain r²SCAN's. The spectrum is of independent electrons on a finer mesh, with the empty bands raised by HSE06's shift. Tauc's line is fitted where α is 30,000 to 200,000 per cm, and no gap is given where it ends well below the cells' lowest transitions. The index is at 633 nm, from ε∞ in a finite field, with that spectrum's dispersion.", "check_against_measurements": {"summary": "Against measurements on dense films and bulk glasses of oxides and oxynitrides, this method's mean error, and its root-mean-square error in a change, were: density 1% low and 5% (45 cases); Young's modulus 18% low and 21% (29 cases); index 1% high and 3% (34 cases); dielectric constant κ 3% low and 37% (76 cases); Tauc gap 13% low and 23% (31 cases, and 1 with no value). Over amorphous materials of all sorts, they were 1% high and 2% for 50 bond lengths, and 1% high and 13% for 53 coordination numbers. No formation energy or thermal conductivity was compared.", "properties": {"density": {"bar": "met", "least_change_taken_as_resolved": "12%"}, "Young's modulus": {"bar": "missed, with an error in a change of 21% (23% among films), against a bar of 11% and 64% for predicting no change", "least_change_taken_as_resolved": "26%"}, "refractive index": {"bar": "missed, with an error in a change of 4.1% among films, against a bar of 3.5% and 19% for predicting no change", "least_change_taken_as_resolved": "7%"}, "dielectric constant κ": {"bar": "missed, with an error in a change of 37% (45% among films), against a bar of 15% and 90% for predicting no change", "least_change_taken_as_resolved": "57%"}, "Tauc gap": {"bar": "missed, with an error in a change of 23%, against a bar of 9% and 39% for predicting no change", "least_change_taken_as_resolved": "26%"}, "mean bond length": {"bar": "missed, with an error in a change of 2.7% among films, against a bar of 2% and 22% for predicting no change", "least_change_taken_as_resolved": "4%"}, "mean coordination number": {"bar": "missed, with an error in a change of 13% (15% among films), against a bar of 10% and 69% for predicting no change", "least_change_taken_as_resolved": "17%"}}}, "atoms_in_the_cell": {"Al": 26, "O": 61, "Si": 8, "Y": 4}, "density_g_per_cm3": 3.234, "youngs_modulus_gpa": 126.444, "mean_coordination": 4.605, "mean_bond_length_angstrom": 1.84, "formation_energy_ev_per_atom": -3.235, "static_dielectric_constant": 8.19, "refractive_index": 1.669, "tauc_gap_ev": 6.118, "bulk_modulus_gpa": 110.987, "shear_modulus_gpa": 48.257, "electronic_dielectric_constant": 2.745, "hse06_gap_between_levels_at_gamma_ev": 5.459, "failures": [], "structure_from_the_learned_potential": {"cubic_cell_side_angstrom": 10.504, "positions_angstrom": {"Al": [[3.079, 4.352, 2.624], [9.0, 6.008, 9.013], [8.626, 9.841, 5.046], [2.053, 3.933, 8.112], [4.271, 2.389, 4.371], [5.114, 4.166, 6.723], [5.425, 2.563, 1.153], [4.995, 9.947, 1.512], [8.956, 0.434, 7.613], [3.224, 9.241, 7.162], [2.213, 2.712, 0.172], [7.116, 0.286, 10.128], [4.855, 6.418, 0.778], [1.923, 0.0, 1.644], [4.12, 6.288, 8.461], [1.525, 3.45, 4.998], [2.298, 7.493, 1.98], [1.26, 7.021, 8.129], [0.059, 7.648, 0.568], [6.06, 6.974, 6.029], [1.326, 0.785, 4.755], [8.322, 4.081, 2.261], [2.875, 8.76, 9.93], [10.049, 4.904, 6.451], [8.907, 2.209, 4.77], [0.532, 4.873, 0.77]], "O": [[10.03, 6.038, 10.37], [1.203, 8.876, 1.492], [4.115, 9.102, 5.458], [1.179, 7.987, 9.617], [2.196, 4.685, 4.047], [10.5, 10.015, 4.815], [4.199, 5.644, 2.229], [6.416, 6.998, 1.376], [2.579, 10.102, 8.726], [7.681, 10.082, 8.644], [3.462, 10.161, 0.672], [8.909, 8.24, 0.833], [1.942, 3.944, 1.405], [8.949, 8.042, 4.341], [5.222, 1.054, 4.802], [8.264, 5.79, 2.888], [7.337, 9.281, 2.528], [2.149, 0.29, 3.297], [8.152, 7.474, 8.929], [8.799, 3.659, 6.488], [8.475, 1.973, 8.557], [6.088, 1.642, 10.098], [4.929, 5.621, 9.797], [8.311, 0.739, 0.909], [0.976, 6.406, 1.69], [5.116, 6.966, 4.52], [9.695, 3.739, 1.268], [8.059, 3.4, 3.835], [1.227, 1.307, 0.65], [4.8, 0.004, 7.219], [1.923, 0.205, 6.484], [8.426, 0.768, 3.627], [2.598, 7.696, 3.726], [5.09, 5.881, 7.007], [4.329, 3.019, 2.696], [1.81, 8.023, 6.768], [2.171, 2.048, 8.511], [4.653, 8.973, 2.859], [6.304, 9.338, 0.321], [5.078, 3.844, 5.038], [2.411, 5.703, 8.359], [5.978, 0.912, 2.046], [6.678, 3.789, 1.599], [10.026, 5.855, 4.971], [2.683, 2.167, 5.04], [3.487, 7.582, 0.673], [0.99, 3.753, 9.706], [7.372, 6.067, 5.29], [6.796, 9.608, 5.264], [10.219, 6.158, 7.683], [3.932, 2.62, 0.087], [8.588, 1.001, 6.031], [3.791, 8.044, 8.494], [0.196, 2.296, 4.653], [6.396, 8.131, 7.231], [8.95, 9.134, 6.871], [0.014, 0.544, 8.454], [6.323, 3.119, 7.491], [3.757, 3.624, 7.625], [1.059, 4.028, 6.621], [8.192, 4.507, 8.86]], "Si": [[7.553, 0.376, 2.364], [7.901, 3.323, 7.827], [1.556, 0.635, 8.007], [4.123, 8.159, 4.09], [5.418, 10.278, 5.7], [7.37, 8.276, 1.229], [8.633, 6.459, 4.321], [7.766, 8.586, 7.881]], "Y": [[6.005, 5.029, 3.463], [9.844, 2.102, 10.335], [4.549, 1.81, 8.572], [0.668, 8.018, 4.909]]}}, "structure_relaxed_by_dft": {"cubic_cell_side_angstrom": 10.505, "positions_angstrom": {"Al": [[3.078, 4.345, 2.621], [8.998, 6.007, 9.022], [8.633, 9.848, 5.044], [2.049, 3.938, 8.112], [4.27, 2.382, 4.366], [5.105, 4.164, 6.718], [5.423, 2.562, 1.147], [4.994, 9.95, 1.515], [8.958, 0.43, 7.614], [3.227, 9.242, 7.168], [2.207, 2.71, 0.17], [7.114, 0.288, 10.127], [4.858, 6.417, 0.78], [1.922, 0.0, 1.64], [4.12, 6.291, 8.455], [1.526, 3.45, 5.005], [2.297, 7.493, 1.985], [1.253, 7.024, 8.132], [0.062, 7.65, 0.568], [6.058, 6.975, 6.031], [1.337, 0.788, 4.754], [8.317, 4.083, 2.253], [2.878, 8.759, 9.933], [10.046, 4.908, 6.455], [8.908, 2.214, 4.776], [0.527, 4.871, 0.773]], "O": [[10.03, 6.04, 10.375], [1.203, 8.875, 1.495], [4.122, 9.098, 5.469], [1.183, 7.985, 9.621], [2.209, 4.68, 4.055], [0.003, 10.019, 4.814], [4.201, 5.634, 2.223], [6.415, 7.0, 1.381], [2.58, 10.101, 8.731], [7.69, 10.08, 8.651], [3.461, 10.153, 0.671], [8.916, 8.251, 0.823], [1.932, 3.935, 1.411], [8.956, 8.048, 4.339], [5.216, 1.044, 4.796], [8.268, 5.79, 2.89], [7.346, 9.282, 2.527], [2.16, 0.297, 3.292], [8.15, 7.472, 8.923], [8.795, 3.662, 6.483], [8.47, 1.969, 8.552], [6.09, 1.649, 10.1], [4.922, 5.626, 9.796], [8.31, 0.743, 0.906], [0.982, 6.402, 1.689], [5.12, 6.963, 4.522], [9.691, 3.735, 1.262], [8.061, 3.396, 3.828], [1.221, 1.299, 0.644], [4.808, 0.01, 7.225], [1.925, 0.207, 6.485], [8.434, 0.768, 3.631], [2.606, 7.699, 3.727], [5.088, 5.88, 7.006], [4.32, 3.004, 2.691], [1.805, 8.033, 6.777], [2.17, 2.054, 8.519], [4.67, 8.983, 2.869], [6.301, 9.343, 0.324], [5.079, 3.834, 5.033], [2.411, 5.71, 8.348], [5.978, 0.914, 2.048], [6.675, 3.79, 1.593], [10.028, 5.856, 4.974], [2.684, 2.164, 5.044], [3.491, 7.586, 0.682], [0.992, 3.767, 9.703], [7.378, 6.072, 5.302], [6.807, 9.609, 5.255], [10.218, 6.159, 7.691], [3.926, 2.619, 0.092], [8.59, 1.004, 6.032], [3.796, 8.045, 8.495], [0.197, 2.294, 4.661], [6.384, 8.144, 7.229], [8.95, 9.137, 6.868], [0.014, 0.544, 8.454], [6.32, 3.123, 7.483], [3.75, 3.628, 7.621], [1.05, 4.025, 6.625], [8.192, 4.504, 8.863]], "Si": [[7.555, 0.378, 2.367], [7.896, 3.321, 7.824], [1.559, 0.637, 8.012], [4.131, 8.162, 4.092], [5.426, 10.275, 5.704], [7.373, 8.277, 1.227], [8.635, 6.462, 4.324], [7.762, 8.589, 7.879]], "Y": [[6.006, 5.027, 3.463], [9.842, 2.098, 10.328], [4.549, 1.816, 8.577], [0.671, 8.025, 4.916]]}}, "run_times": ["melt and quench on the learned potential PET-MAD-S 1.6 (with VASP's single points, to correct its pressure), 6 runs (99 atoms): 5,146 to 5,903 s each on 4 vCPUs (AMD EPYC).", "r²SCAN+rVV10 relaxation in VASP, 6 runs (99 atoms): 184 to 387 s each on 16 vCPUs (AMD EPYC, Intel Xeon).", "r²SCAN response to a field in VASP, 4 runs (99 atoms): 647 to 1,257 s each on 16 vCPUs (AMD EPYC, Intel Xeon).", "r²SCAN+rVV10 force constants in VASP, 4 runs (99 atoms): 446 to 618 s each on 16 vCPUs (AMD EPYC, Intel Xeon).", "r²SCAN+rVV10 elastic constants in VASP, 6 runs (99 atoms): 542 to 1,363 s each on 16 vCPUs (AMD EPYC, Intel Xeon).", "HSE06 levels in VASP, 4 runs (99 atoms): 88 to 236 s each on 16 vCPUs (AMD EPYC, Intel Xeon).", "r²SCAN optical spectrum in VASP, 4 runs (99 atoms): 543 to 859 s each on 16 vCPUs (AMD EPYC)."]}